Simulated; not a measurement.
{"formula": "RhAl", "space_group": "Pm-3m", "property": "vacancy", "of": {"defect": "Rh vacancy", "charge": 0}, "method": {"name": "r²SCAN supercell, relaxed in a fixed cell", "program": "dft", "known_error": "In 25 pure metals the vacancy's energy was 0.3 eV from the measured one on average and up to 1.1 eV off; no alloy or metallic compound was checked, and of magnetic compounds only two oxides, whose O vacancies were 0.3 and 0.9 eV too high."}, "notes": ["It is in a supercell of 64 atoms that repeats every 10.3 Å.", "In the compound the chemical potential of Rh is at most its element's, and wherever it is lower, the vacancy costs less by as much."], "values": {"formation_energy_with_its_atom_put_in_its_element_eV": 2.02, "the_same_with_no_atom_moved_eV": 2.4, "element_as": "fcc Rh (space group Fm-3m)", "change_of_net_moment_muB": 0.0}, "structure": {"cell": {"a": 2.978}, "sites": [["Rh", "1a", 0, 0, 0], ["Al", "1b", 0.5, 0.5, 0.5]], "relaxed_in": "r²SCAN", "starting_structure": "a calculated one from the Materials Project"}, "ground_state": {"method": "r²SCAN", "program": "dft", "energy_above_hull_meV_per_atom": 0, "magnetic_order": "none"}, "notes_on_the_results": {"notes": ["Relaxing moves the nearest atoms: 8 Al by 0.11 Å inwards on average; 6 Rh by 0.03 Å outwards on average.", "A learned potential (PET-OMat) gave DFT its first guess, and found no other low minimum by pushing the atoms around this vacancy."]}, "run_times": {"this_property": ["The learned potential PET-OMat, relaxations of a supercell with a vacancy (63 atoms, 1 defect position): 18 s on 16 vCPUs (Intel Xeon).", "r²SCAN relaxation in a fixed cell, 2 runs (3×3×3 k-mesh, 3 steps): 26 s (63 atoms) and 30 s (64 atoms) on 16 vCPUs (AMD EPYC).", "r²SCAN single point, 3 runs (63 atoms): from 23 s (6×6×6 k-mesh) to 31 s (3×3×3 k-mesh, spin-polarised) on 16 vCPUs (AMD EPYC), summing to 83 s.", "r²SCAN single point, 3 runs: from 1 s (2 atoms, 864 k-points) to 47 s (63 atoms, 3×3×3 k-mesh) on 4 vCPUs (Intel Xeon), summing to 51 s.", "Together these used 45 vCPU-minutes.", "Its runs, timed or not, include those on the perfect crystal, but not any shared ones behind its element's energy."]}}